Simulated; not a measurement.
{"formula": "CuAlO2", "space_group": "P6_3/mmc", "property": "point defect", "of": {"defect": "interstitial Cu"}, "method": {"name": "DD-RSH-CAM supercell at one k-point, with the atoms held where r²SCAN left them after a search in PBEsol, and corrected for its size", "program": "VASP 6.6.1, with our DFT code for the band gap and the permittivities, and pydefect 0.10.1 for the correction", "known_error": "This sort of defect wasn't checked systematically, but donors' levels deeper than 0.1 eV were 0.4 eV from measured ones on average, and anion vacancies' 0.2 eV."}, "notes": ["Charges from +3 to −1 were calculated, in a supercell of 96 atoms whose images lie 9.9 Å apart. There, at one mean-value k-point, away from Γ, VASP relaxed eleven defect structures with PBEsol, and then, with r²SCAN, the best at each charge that the defect held. A relaxation stops, often at its first step in the second functional, once it is predicted to gain under 4 meV more in the first or 8 meV in the second, and that gain is counted. One that runs out of steps may have up to 50 meV left. The size correction (after Kumagai and Oba) uses a static permittivity of 6.7 to 10.2 by axis.", "VASP then ran DD-RSH-CAM on two of the defect's structures and on the perfect cell, with the atoms held. Those are the states that were stable in r²SCAN or might become so, with any other spin that lay lowest in PBEsol but that neither of the two could hold, and the hybrid hasn't tested any other charge. The valence-band top is the perfect cell's highest level, moved by r²SCAN's step from its k-point to the true top, and the gap of 4.3 eV is DD-RSH-CAM's by our DFT code. DD-RSH-CAM's share of exact exchange falls from 100% at short range to 19% at long range, which is the inverse of the crystal's electronic permittivity, and is half way between at 0.3 Å. In our tests DD-RSH-CAM gives Cu₂O its measured gap, but makes those of CuCl, CuBr and CuI 0.5 to 0.8 eV too wide.", "Where Cu has a partly filled d or f shell, its levels are less sure, since its structures and spins come from semilocal functionals, and a hybrid too can misplace such a shell.", "Only its likeliest places were calculated, so a lower one may have been missed. Only the nearest neighbours are listed, so longer bonds may be left out.", "The remaining notes are on the crystal's structure and ground state.", "r²SCAN puts Cu's and Ag's filled d levels too high, so such a compound's gap is typically 0.8 to 1.5 eV too narrow, and can close."], "caution": "Some of these results are doubtful; see the notes after them.", "structure": {"cell": {"a": 2.845, "c": 11.295}, "sites": [["Cu", "2c", "1/3", "2/3", 0.25], ["Al", "2a", 0, 0, 0], ["O", "4f", "1/3", "2/3", 0.0853]], "relaxed_in": "r²SCAN", "starting_structure": "a measured one from the Crystallography Open Database"}, "values": {"host_band_gap_eV": 4.34, "stable_charges": null, "transition_levels": [{"charges": "+1/-1", "above_valence_band_eV": null, "below_conduction_band_eV": null}]}, "ground_state": {"method": "r²SCAN", "program": "our DFT code", "energy_above_hull_meV_per_atom": 0, "magnetic_order": "none"}, "notes_on_the_results": {"notes": ["As the Fermi level rises through the gap, the defect's charge seems to go from +1 to −1. (+1/−1) isn't settled: at a charge of 0, the search for a trapped electron found only one that has at most a quarter of its orbital on any one atom, and whose depth this method can't give. Such a carrier can still be a small polaron that one atom shares with its neighbours. By r²SCAN or r²SCAN+rVV10, with the self-interaction taken out, most that we examined had over two thirds of their orbital on seven atoms. Whatever that state's energy, the charges +1 and −1 cross 3.55 eV above the valence-band top and 0.79 eV below the conduction-band bottom, so the donor level is at least that deep. The charge of −1 may not be stable at all, since the state at a charge of 0 may lie lower.", "Counting from the valence-band top, the study from r²SCAN's energies, in HSE06's gap of 3.5 eV, has (+1/−1) unsettled at 2.90 eV. Not all of that study's levels are settled.", "At a charge of +1, it has 3 O at 2.14 to 2.17 Å and 3 Cu at 2.22 Å. At a charge of −1, it has 2 O at 2.03 to 2.10 Å and 3 Cu at 2.22 to 2.45 Å, and 2 Cu atoms have moved 0.7 to 0.8 Å away from it."]}, "run_times": {"this_property": ["Our DFT code, r²SCAN DFPT permittivity and Born charges with their ground state (8 atoms, 300 k-points, further k-points of its own for the field's response): 20 s on 4 vCPUs (Intel Xeon 6975P-C).", "Our DFT code, RPA@r²SCAN dielectric matrix at one q-point with its ground state (8 atoms, 9 k-points, 711 empty bands, 150 eV screening cutoff): 7 s on 4 vCPUs (AMD EPYC).", "Our DFT code, DD-RSH-CAM single point (8 atoms, 128 k-points): 5 s on 16 vCPUs (AMD EPYC 9R45).", "Our DFT code, DD-RSH-CAM's screened stand-in single point with band energies (8 atoms, 128 k-points, bands at 4 k-points): 27 s on 16 vCPUs (AMD EPYC).", "Our DFT code, r²SCAN single point (8 atoms, 128 k-points): 3 s on 4 vCPUs (AMD EPYC 9R45).", "Our DFT code, HSE06 single point with band energies (8 atoms, 128 k-points, bands at 4 k-points): 19 s on 16 vCPUs (Intel Xeon).", "Our DFT code, r²SCAN single point with band energies (8 atoms, 300 k-points, bands at 4 k-points): 5 s on 4 vCPUs (Intel Xeon 6975P-C).", "Our DFT code, r²SCAN DFPT Γ-point phonons, permittivity and Born charges with their ground state (8 atoms, 300 k-points, further k-points of its own for the field's response): 28 s on 4 vCPUs (AMD EPYC 9R45).", "pydefect, finite-size charge corrections, 18 runs: 2 to 6 s each on 4 vCPUs, summing to 49 s.", "Its runs, timed or not, include those on the perfect crystal, and the semilocal search for the defect's structures."]}}